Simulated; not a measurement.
{"series": "Knocking Hf, kicked with any ligands of its own, off bare amorphous HfO₂, along the normal, after a modification (O replaced by 2 Br)", "what_changes": "the coverage, and with it the site", "about": "These values are gathered from the members' own records, and the series may have further members that aren't given here. A pair of members is compared in the methods that have both. The methods disagree on it if two put it in opposite orders, each by more than any stated margin, and it's otherwise too close to tell if one is within that margin. Signs are counted likewise. A percentage is null where the mean size is within the margin. Agreement between methods doesn't show that they're right.", "quantities": [{"quantity": "the least kick that takes it off, in eV", "methods_and_checks": ["Molecular dynamics in r²SCAN in VASP, on few k-points, with each threshold found to within 3%. Where surfaces are compared, each has one site, chosen for its few bonds to the host, and beside a foreign atom if any is. It needn't be the easiest site. A group's atoms all get the same velocity, and the threshold for a recoil of just one of them could be quite different. A sample was searched again in other functionals. Three thresholds in r²SCAN were checked against electron-beam damage. A threshold's largest part is the energy to free an atom, which was checked by 24 elements' cohesive energies, without zero-point or spin–orbit terms. In r²SCAN those are a mean of 0.36 eV (6%) off, and the differences between elements 0.51 eV (25%), of which 94% have the right sign. The three thresholds meet the marks that were set beforehand, and those differences miss theirs, of 20%. Neither check has a surface of this sort, so it's unchecked."], "members": [{"member": "none: Hf from atom 83, with 5 bonds to O", "note": "HfO₂ leaves. After a weaker kick it comes back while moving fast sideways, and might then bounce off. Its own record lists doubts.", "r²SCAN": 19.0}, {"member": "1 in the cell, or 0.8 per nm²: Hf from atom 82, with 6 bonds to Br and O", "note": "HfBrO₂ leaves. Its own record lists doubts.", "r²SCAN": 18.7}, {"member": "3 in the cell, or 2.5 per nm²: Hf from atom 81, with 7 bonds to Br and O", "note": "HfBr₄ leaves. Its own record lists doubts.", "r²SCAN": 11.9}, {"member": "6 in the cell, or 5.0 per nm²: HfBr₃ from atom 63, with 2 bonds to Br", "note": "The search was stopped unfinished, for want of computing time. A kick of 0.9356 eV took the Hf off, as HfBr₄. The threshold may be lower. Its own record lists doubts."}]}, {"quantity": "the frozen removal energy, in eV", "methods_and_checks": ["In VASP, on few k-points. The energy to take the kicked atoms far away with every atom frozen, theirs and the slab's, as single points on the r²SCAN structure. The slab and the free atoms are each neutral, and each the lowest that a few starting spins led to. The other methods start from r²SCAN's electronic states, and only rVV10 has long-range dispersion. Nothing relaxes, so it's more than a desorption energy. It can't be measured."], "members": [{"member": "none: Hf from atom 83, with 5 bonds to O", "note": "Its own record lists doubts.", "r²SCAN": 23.36, "r²SCAN+rVV10": 23.67, "PBEsol": 23.52, "RPBE": 21.24, "HSE06": 23.29}, {"member": "1 in the cell, or 0.8 per nm²: Hf from atom 82, with 6 bonds to Br and O", "note": "Its own record lists doubts.", "r²SCAN": 23.6, "r²SCAN+rVV10": 23.89, "PBEsol": 23.79, "RPBE": 21.44, "HSE06": 23.52}, {"member": "3 in the cell, or 2.5 per nm²: Hf from atom 81, with 7 bonds to Br and O", "note": "Its own record lists doubts.", "r²SCAN": 21.56, "r²SCAN+rVV10": 21.87, "PBEsol": 21.36, "RPBE": 19.17, "HSE06": 21.87}, {"member": "6 in the cell, or 5.0 per nm²: HfBr₃ from atom 63, with 2 bonds to Br", "note": "Its own record lists doubts.", "r²SCAN": 4.91, "r²SCAN+rVV10": 5.29, "PBEsol": 4.88, "RPBE": 4.0, "HSE06": 4.82}], "agreement": {"margin": 0.1, "all methods": {"on_each_member's_sign": {"agree": 4, "disagree": 0}, "on_each_pair's_order": {"agree": 6, "disagree": 0}}, "r²SCAN+rVV10 against r²SCAN": {"on_each_member's_sign": {"agree": 4, "disagree": 0}, "on_each_pair's_order": {"agree": 6, "disagree": 0}, "mean_difference": 0.323, "mean_absolute_difference_as_percent_of_the_mean_size": 1.8, "mean_absolute_difference_in_changes_between_members_as_percent_of_their_mean_size": 0.5}, "PBEsol against r²SCAN": {"on_each_member's_sign": {"agree": 4, "disagree": 0}, "on_each_pair's_order": {"agree": 6, "disagree": 0}, "mean_difference": 0.03, "mean_absolute_difference_as_percent_of_the_mean_size": 0.8, "mean_absolute_difference_in_changes_between_members_as_percent_of_their_mean_size": 2.4}, "RPBE against r²SCAN": {"on_each_member's_sign": {"agree": 4, "disagree": 0}, "on_each_pair's_order": {"agree": 6, "disagree": 0}, "mean_difference": -1.89, "mean_absolute_difference_as_percent_of_the_mean_size": 10.3, "mean_absolute_difference_in_changes_between_members_as_percent_of_their_mean_size": 7.7}, "HSE06 against r²SCAN": {"on_each_member's_sign": {"agree": 4, "disagree": 0}, "on_each_pair's_order": {"agree": 6, "disagree": 0}, "mean_difference": 0.0175, "mean_absolute_difference_as_percent_of_the_mean_size": 0.7, "mean_absolute_difference_in_changes_between_members_as_percent_of_their_mean_size": 2.1}}}]}